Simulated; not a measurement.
{"formula": "Hf4VIn3", "space_group": "P4/mmm", "property": "altermagnetism and spin splitting", "method": {"name": "r²SCAN", "program": "dft", "known_error": "Its classing of a given order agreed with a second analysis for all 137 antiferromagnets in our tests, so it is as sure as the calculated order and structure."}, "notes": ["In the calculated order, spins are opposed in all of the V–V pairs at 3.14 Å and in none at 4.44 Å. The real crystal's pattern can be another.", "The values leave out spin–orbit coupling.", "The remaining notes are on the crystal's structure and ground state.", "r²SCAN can give a metal moments that are too large, or that the real one lacks, and can choose the wrong order."], "caution": "The crystal's structure or ground state is in some doubt; see the notes after the results.", "values": {"is_altermagnet": false, "largest_spin_moment_within_a_sphere_μB": 1.97}, "structure": {"cell": {"a": 3.141, "c": 16.873}, "sites": [["Hf", "2g", 0, 0, 0.1062], ["Hf", "2g", 0, 0, 0.3695], ["V", "1c", 0.5, 0.5, 0], ["In", "1d", 0.5, 0.5, 0.5], ["In", "2h", 0.5, 0.5, 0.2415]], "relaxed_in": "r²SCAN", "starting_structure": "a calculated one from the Alexandria database"}, "ground_state": {"method": "r²SCAN", "program": "dft", "energy_above_hull_meV_per_atom": 39, "magnetic_order": "antiferromagnetic"}, "notes_on_the_results": {"notes": ["It isn't an altermagnet, since a translation takes one spin's atoms to the other's, which makes the two spins' bands the same at every k-point. None of the orders that were searched is one.", "The remaining notes are on the crystal's structure and ground state.", "Against the structure on which the magnetic orders were first compared, the lowest one's relaxation strains the crystal by up to 3.5% and shifts atoms by up to 0.07 Å."]}}